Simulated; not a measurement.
{"formula": "PrAgAs2", "space_group": "Pnma", "property": "orbital make-up of the electronic states", "method": {"name": "r²SCAN, with Löwdin's projections of the states", "program": "our DFT code", "known_error": "In our tests on 61 crystals, our DFT code and VASP agreed within 0.05 eV on a centre and 1 point on a share nine times in ten, but another choice of orbitals often changes a share by 10 to 60% of itself, and typically moves a centre by 0.1 eV, or by 0.3 for an early metal's d and 0.7 for a metal's p."}, "notes": ["Our DFT code projects the states on free atoms' orbitals, made orthogonal by Löwdin's method, and our own script averages over energy, so counts and shares are approximate.", "A shell's centre is the mean energy of the middle 80% of its filled states, over all its element's atoms, and its marks are the means around their 10% and 90% points. Its count includes its share of the bonds, so a formally empty shell has one too.", "Energies are from the Fermi level, and states are counted down to −12 eV, or −17 for Pr 5d, As 4s and As 4p. A shell may have gaps between its marks, so its centre is a mean and needn't be a level. Weight in a distant band can pull a mark far out, and the centre too.", "Densities of states are of both spins, and are converged to about 5%, except beside narrow peaks and in dips. Those at the Fermi level are averaged over about 0.1 eV, so beside a steep edge they take in its tail.", "The rest of the states lies in shells that aren't named, such as most elements' outer s, or in no orbital, as between the atoms. Most metals' empty p shells aren't projected on, so their neighbours' counts and shares take in part of that weight.", "The d shell of Pr is wide enough to take in part of the neighbours' states, so its weight in the filled states and at the Fermi level can be too high.", "The remaining notes are on the crystal's structure and ground state.", "Pr is calculated as trivalent, with its 4f electrons held in the core, so their moment and levels are left out. Its PAW file is pslibrary's, regenerated with an added f projector that was set by agreement with VASP."], "structure": {"cell": {"a": 21.475, "b": 4.046, "c": 4.104}, "sites": [["Pr", "4c", 0.1153, 0.25, 0.2235], ["Ag", "4c", 0.2502, 0.25, 0.722], ["As", "4c", 0.002, 0.25, 0.6958], ["As", "4c", 0.3371, 0.25, 0.2228]], "relaxed_in": "r²SCAN", "starting_structure": "a measured one from the Crystallography Open Database"}, "values": {"filled_shells": {"Pr 5d": {"electrons_per_atom": 2.1, "centre_eV": null, "lower_mark_eV": null, "upper_mark_eV": -0.8}, "Ag 4d": {"electrons_per_atom": 9.8, "centre_eV": -4.7, "lower_mark_eV": -5.7, "upper_mark_eV": -3.1}, "As 4s": {"electrons_per_atom": 1.6, "centre_eV": -10.7, "lower_mark_eV": -12.6, "upper_mark_eV": -6.5}, "As 4p": {"electrons_per_atom": 3.7, "centre_eV": -2.72, "lower_mark_eV": -5.5, "upper_mark_eV": -0.8}}, "states_at_the_fermi_level_per_eV_per_atom": 0.12, "mean_states_per_eV_per_atom_in_ranges_from_the_fermi_level": {"−1.5 to 0 eV": 0.52, "−0.3 to 0 eV": 0.12, "0 to 0.3 eV": 0.092, "0 to 1.5 eV": 0.18}, "shares_at_the_fermi_level_percent": {"As 4p": 64, "Pr 5d": 20, "Ag 4d": 7, "As 4s": 5, "the rest": 4}, "states_at_the_fermi_level_per_eV_per_atom_of_its_element": {"Pr 5d": 0.096, "Ag 4d": 0.034, "As 4s": 0.012, "As 4p": 0.15}}, "ground_state": {"method": "r²SCAN", "program": "our DFT code", "energy_above_hull_meV_per_atom": 0, "magnetic_order_without_4f_moments": "none"}, "notes_on_the_results": {"notes": ["Part of Pr 5d lies far down, among the s bands, which pull its lower mark down to −8.9 eV, and can pull its centre too, which comes out at −2.74 eV, so neither is given as a value.", "Within 1.5 eV of the Fermi level the density of states, per eV and atom and averaged over about 0.1 eV, is highest (0.87) at −1.35 eV. It stays above half of that from −2.28 to −0.53 eV, which reaches beyond those 1.5 eV. Within 1.5 eV of the Fermi level it is lowest (0.078) at +0.30 eV."]}, "run_times": {"this_property": ["Our DFT code, r²SCAN single point with density of states (16 atoms, 243 k-points, 768-point k-mesh for the density of states): 61 s on 16 vCPUs (AMD EPYC)."]}}